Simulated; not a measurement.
{"formula": "Cu2ZrAl", "space_group": "Fm-3m", "property": "shifts of the vibrations at Γ with pressure", "method": {"name": "harmonic modes at Γ, from force constants by perturbation theory in r²SCAN, in cells with 2% less and more volume, with the shape and atoms relaxed", "program": "The DFT code, with our own scripts for the modes and their slopes", "known_error": "In our only test on a metal, Sb, the slope was nearly twice the measured one, while in 14 insulators without moments, half of 62 measured slopes, all under 10 cm⁻¹ per GPa, were met within 0.4."}, "notes": ["A Grüneisen parameter is −d ln ν/d ln V, and a slope is that times the frequency over the bulk modulus, both at zero pressure and 0 K.", "In our tests, two codes' Grüneisen parameters differed by up to 0.15 for lines above 170 cm⁻¹, and mostly by up to 0.4 for those from 90 to 150, and none under 90 was compared. For a line near 90 cm⁻¹ that pressure softens fast, they were −5.9 and −4.4.", "In our tests on 20 non-magnetic metals in r²SCAN, 1.5 times the k-points along each axis changed the highest line's Grüneisen parameter by 3% or less in 18, and by 10 and 14% in the other two.", "The k-points can move a metal's low modes far: in our tests a denser mesh raised one by half in one metal, and made a large imaginary one real in another."], "caution": "Some of these results are doubtful; see the notes after them.", "structure": {"cell": {"a": 6.203}, "sites": [["Cu", "8c", 0.25, 0.25, 0.25], ["Zr", "4a", 0, 0, 0], ["Al", "4b", 0.5, 0.5, 0.5]], "relaxed_in": "r²SCAN", "starting_structure": "a calculated one from the Materials Project"}, "values": {"highest_mode_slope_cm-1_per_GPa": 3.6, "highest_mode_gruneisen_parameter": 1.88, "least_gruneisen_parameter_of_modes_from_50_cm-1": 1.88, "modes": [{"frequency_cm-1": 136, "symmetry": "T2g", "allowed_in": "Raman", "gruneisen_parameter": 2.1, "slope_cm-1_per_GPa": 2.1, "kinetic_energy_and_motion": "Cu 100%"}, {"frequency_cm-1": 210, "symmetry": "T1u", "allowed_in": "infrared", "gruneisen_parameter": 1.88, "slope_cm-1_per_GPa": 2.8, "kinetic_energy_and_motion": "Cu 48%, Zr 46%"}, {"frequency_cm-1": 268, "symmetry": "T1u", "allowed_in": "infrared", "gruneisen_parameter": 1.88, "slope_cm-1_per_GPa": 3.6, "kinetic_energy_and_motion": "Al 83%, Zr 17%"}], "bulk_modulus_GPa": 141}, "ground_state": {"method": "r²SCAN", "program": "dft", "energy_above_hull_meV_per_atom": 8, "magnetic_order": "none"}, "notes_on_the_results": {"notes": ["If it's really a metal, free electrons largely hide the infrared lines.", "A separate calculation of its harmonic spectrum, by frozen waves, found no imaginary mode at its own wavevectors."]}, "run_times": {"this_property": ["r²SCAN relaxation in a fixed cell, 3 runs (4 atoms, 15×15×15 k-mesh, 1 step): 7 to 8 s each on 4 vCPUs (AMD EPYC), summing to 22 s.", "r²SCAN DFPT Γ-point phonons with their ground state, 3 runs (4 atoms, 15×15×15 k-mesh): 84 s to 2.0 min each on 16 vCPUs (AMD EPYC), summing to 5.0 min.", "Together these used 81 vCPU-minutes."]}}